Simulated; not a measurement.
{"formula": "Sr2InGaO5", "space_group": "Cmc2_1", "property": "elastic stiffness", "method": {"name": "r²SCAN, from the stresses under strains of about 1% with the atoms relaxed, at 0 K", "program": "dft", "known_error": "In our tests of r²SCAN on semiconductors and insulators without moments, the bulk modulus was typically 6% from the measured one (167 crystals), and the shear modulus 4%, mostly too high (57)."}, "notes": ["The constants are the independent ones, in Voigt's notation, with x along a and y in the plane of a and b.", "The first three moduli are a polycrystal's, as Hill's means of Reuss's and Voigt's bounds, and they give the sound speeds and the Debye temperature. The hydrostatic bulk modulus is a single crystal's, in the limit of zero pressure. The minimum conductivity is Cahill's estimate of what vibrations alone would carry in the same solid fully disordered, at high temperature, and isn't the crystal's.", "An elastically stable crystal can still have unstable vibrations.", "The remaining notes are on the crystal's structure and ground state.", "The gap in r²SCAN is typically 20 to 30% too narrow, by our tests."], "structure": {"cell": {"a": 3.286, "b": 14.198, "c": 10.529}, "sites": [["Sr", "4a", 0, 0.1184, 0], ["Sr", "4a", 0, 0.1324, 0.4251], ["In", "4a", 0, 0.2177, 0.7047], ["Ga", "4a", 0, 0.4948, 0.2376], ["O", "4a", 0, 0.0539, 0.6758], ["O", "4a", 0, 0.2868, 0.0685], ["O", "4a", 0, 0.2955, 0.3385], ["O", "4a", 0, 0.3764, 0.6962], ["O", "4a", 0, 0.5002, 0.9121]], "relaxed_in": "r²SCAN", "starting_structure": "a calculated one from the Alexandria database"}, "values": {"bulk_modulus_GPa": 110, "shear_modulus_GPa": 60.7, "young_modulus_GPa": 154, "poisson_ratio": 0.27, "elastically_stable": true, "elastic_constants_GPa": {"C11": 258, "C12": 79.9, "C13": 57.4, "C22": 199, "C23": 72.9, "C33": 142, "C44": 58.0, "C55": 54.2, "C66": 68.7}, "density_g_per_cm3": 5.95, "hydrostatic_bulk_modulus_GPa": 106, "bulk_modulus_bounds_GPa": [106, 113], "shear_modulus_bounds_GPa": [59.3, 62.1], "universal_anisotropy_index": 0.3, "bulk_over_shear_modulus": 1.81, "young_moduli_along_x_y_z_GPa": [219, 151, 111], "linear_compressibilities_along_x_y_z_per_TPa": [2.02, 2.37, 5.02], "longitudinal_sound_speed_km_per_s": 5.66, "transverse_sound_speed_km_per_s": 3.19, "mean_sound_speed_km_per_s": 3.55, "debye_temperature_K": 443, "minimum_lattice_thermal_conductivity_W_per_m_K": 1.2}, "ground_state": {"method": "r²SCAN", "program": "dft", "energy_above_hull_meV_per_atom": 21, "magnetic_order": "none"}, "run_times": {"this_property": ["r²SCAN relaxation in a fixed cell for the elastic constants, 7 runs (18 atoms, 80 k-points): from 9 s (1 step) to 27 s (6 steps) on 16 vCPUs (AMD EPYC), summing to 2.5 min."]}}